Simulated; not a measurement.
{"formula": "Sc3Ag2", "space_group": "P4/mmm", "property": "Bader charges", "method": {"name": "r²SCAN, with Bader's analysis of the density", "program": "our DFT code", "known_error": "In our tests on over 100 crystals, our DFT code's and VASP's mean charges of an element differed by 0.01 e in the median, and by about 0.3 e at most, in perchlorates, where our DFT code's match a calculation with all the electrons."}, "notes": ["Sites are numbered by element in the order of the structure's list, and are given only where an element's atoms differ by 0.05 e or more.", "A Bader charge is not an oxidation state: in a salt it's usually smaller, and in an alloy it also counts how the atoms share the space.", "Our own script averages the atoms' charges, and gives any maximum of the density on a bond between two like atoms of a non-metal or metalloid to those atoms.", "Electrons between the atoms, as in an electride, count as an atom's unless the density has a maximum there.", "The remaining notes are on the crystal's structure and ground state.", "r²SCAN can give a metal moments that are too large, or that the real one lacks, and can choose the wrong order."], "structure": {"cell": {"a": 3.379, "c": 18.432}, "sites": [["Sc", "1a", 0, 0, 0], ["Sc", "1d", 0.5, 0.5, 0.5], ["Sc", "2g", 0, 0, 0.1884], ["Sc", "2g", 0, 0, 0.3774], ["Ag", "2h", 0.5, 0.5, 0.0932], ["Ag", "2h", 0.5, 0.5, 0.2842]], "relaxed_in": "r²SCAN", "starting_structure": "a calculated one from the Alexandria database"}, "values": {"mean_charges_e": {"Sc": 1.15, "Ag": -1.62}, "charges_of_unlike_sites_e": {"Sc1": 1.55, "Sc2": 0.48, "Sc3": 1.55, "Sc4": 0.89, "Ag1": -1.55, "Ag2": -1.68}, "mean_basin_volumes_Å3": {"Sc": 15.5, "Ag": 28.4}, "electrons_outside_the_atoms_per_formula_unit": 0.22}, "ground_state": {"method": "r²SCAN", "program": "our DFT code", "energy_above_hull_meV_per_atom": 26, "magnetic_order": "antiferromagnetic"}, "notes_on_the_results": {"notes": ["The density has maxima away from the nuclei, whose 0.22 electrons per formula unit belong to no atom."]}, "run_times": {"this_property": ["Our DFT code, r²SCAN single point with Bader charges, 2 runs (20 atoms, 242 k-points, spin-polarised): 72 to 86 s each on 16 vCPUs (AMD EPYC)."]}}